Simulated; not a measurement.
{"material": "bilayer MnSb₂F₁₂", "family": "bilayers of layered halides, oxides and other crystals", "design": {"layer": "MnSb2F12"}, "joint": "bilayer MnSb₂F₁₂", "method": "Two layers in vacuum, at 0 K, with their atoms and lattice relaxed in r²SCAN+rVV10 (PAW, 500 eV, and 700 eV for the lattice). They are also pressed up to 1.2 Å closer and relaxed again, and the lower minimum is kept. Stiffnesses are those between the layers' centres of mass, with each plane of atoms free to move as a whole, and that for shear is the mean of two directions. The parted layers keep the joint's lattice. Where a crystal has two unlike gaps that alternate, only one is calculated. Band gaps are found on a k-mesh, where any spin–orbit shift is r²SCAN's, and any shift to HSE06 is interpolated from a mesh that may be coarser. Energies and forces have no spin–orbit coupling or dipole correction. No other stacking, magnetic order or charge-density wave is sought.", "check_against_measurements": {"summary": "The gap was compared with those of 43 bulk crystals (Crystallography Open Database), 36 of them with halogens outermost. On the 40 that gave a value it was 0.02 Å too wide on average, and 0.11 Å off in a change between two of them, against 1.0 Å for predicting none. Only three had gaps under 2 Å, which came out about 0.16 Å too narrow, and without them the error is 0.09 Å against 0.46. All but one had at most 8 atoms in a layer's cell, as only half of the list does. The comparison leaves out hydroxides, which are unchecked, and five layers with pnictogens outermost that had been compared earlier, one of which was 1.1 Å wider than its bulk crystal. The stiffnesses were compared with 13 crystals' each, nearly all from a bulk crystal's elastic constants or vibrations, which needn't be a bilayer's. A change in the shear stiffness was off by a factor of 2.3, against 2.7 for predicting none, and one in the normal stiffness by a factor of 2.6, which is no better than predicting none. Without that same pnictogen the factors are 1.5 and 1.9. The work of separation is unchecked.", "properties": {"gap between the layers": {"bar": "met", "least_change_taken_as_resolved": "0.35 Å"}}, "failed": {"normal stiffness": "an error in a change of 0.96 in the logarithm, against a bar of 0.25 and 0.88 for predicting no change"}}, "start": "The layers began as they lie in a measured crystal, of space group 2 (the Crystallography Open Database's entry 1535152; Benkič and Mazej, Zeitschrift für anorganische und allgemeine Chemie 627, 1952, 2001). Their gap began at 1.14 Å. Once relaxed, they were pressed 1.2 Å closer and relaxed again, which led to the same energy, within 0.002 J/m².", "spins": "The spins began parallel. In one layer as it began, they lower the cell's energy by 4.48 eV. The cell's moment is 10.00 μB.", "k_mesh": [12, 11], "values": {"normal_stiffness_GPa_per_nm": 57.4, "breathing_mode_per_cm": 29.4, "breathing_mode_share_of_rigid_motion": 0.92, "shear_stiffness_GPa_per_nm": 27.8, "shear_modes_per_cm": [19.6, 20.9], "gap_between_outermost_nuclei_angstrom": 0.767, "nearest_atoms": "F–F", "nearest_distance_angstrom": 2.81, "work_of_separation_J_per_m2": 0.281, "rigid_pull_angstrom_and_J_per_m2": [[-0.3625, 0.096], [-0.1825, 0.0188], [-0.0025, 0.0], [0.1775, 0.0108], [0.3575, 0.0354], [0.5375, 0.0648], [0.7175, 0.0945], [0.8975, 0.1221], [1.0775, 0.1465]], "one_layer_as_it_lies_in_the_joint": {"method": "HSE06 without spin–orbit coupling", "band_gap_eV": 4.61}, "bilayer": {"method": "HSE06 without spin–orbit coupling", "band_gap_eV": 4.48}}, "structure_before_relaxing": {"lattice_angstrom": [[5.173, 0.0, 0.0], [-2.6142, 4.9238, 0.0], [0.0, 0.0, 30.24]], "symbols": ["Mn", "Sb", "F", "Sb", "F", "F", "F", "F", "F", "F", "F", "F", "F", "F", "F", "Mn", "Sb", "F", "Sb", "F", "F", "F", "F", "F", "F", "F", "F", "F", "F", "F"], "positions_angstrom": [[0.0, 0.0, 10.889], [-0.095, 3.133, 8.667], [0.583, 1.726, 9.78], [2.654, 1.791, 13.111], [1.976, 3.197, 11.997], [1.434, 4.117, 9.278], [-0.91, 3.816, 10.292], [1.125, 0.806, 12.5], [3.469, 1.108, 11.486], [3.56, 2.087, 8.432], [0.849, 2.504, 7.229], [-0.776, 4.62, 7.821], [1.71, 2.42, 14.549], [3.335, 0.304, 13.957], [-1.002, 2.837, 13.346], [2.43, 2.228, 19.351], [-0.224, 0.437, 17.129], [3.013, 3.955, 18.243], [-0.089, 4.019, 21.573], [1.847, 0.502, 20.46], [1.305, 1.422, 17.74], [4.134, 1.121, 18.754], [3.555, 3.035, 20.962], [0.726, 3.336, 19.948], [0.817, 4.315, 16.894], [-1.894, 4.732, 15.691], [-0.905, 1.924, 16.283], [-1.033, 4.648, 23.011], [0.592, 2.533, 22.419], [4.043, 0.141, 21.808]], "layer": [0, 0, 0, 0, 0, 0, 0, 0, 0, 0, 0, 0, 0, 0, 0, 1, 1, 1, 1, 1, 1, 1, 1, 1, 1, 1, 1, 1, 1, 1]}, "structure": {"lattice_angstrom": [[4.9772, 0.0097, 0.0], [-2.5058, 4.8872, 0.0], [0.0, 0.0, 30.24]], "symbols": ["Mn", "Sb", "F", "Sb", "F", "F", "F", "F", "F", "F", "F", "F", "F", "F", "F", "Mn", "Sb", "F", "Sb", "F", "F", "F", "F", "F", "F", "F", "F", "F", "F", "F"], "positions_angstrom": [[-0.055, -0.06, 11.041], [-0.127, 3.0, 8.827], [0.633, 1.606, 9.953], [2.493, 1.772, 13.249], [1.73, 3.172, 12.134], [1.422, 4.035, 9.366], [-0.879, 3.685, 10.502], [0.938, 0.746, 12.715], [3.228, 1.08, 11.568], [3.348, 1.917, 8.662], [0.766, 2.37, 7.338], [-0.89, 4.473, 7.993], [1.599, 2.413, 14.738], [3.251, 0.282, 14.065], [-0.97, 2.838, 13.387], [2.397, 2.279, 19.202], [-0.15, 0.446, 16.994], [3.084, 3.943, 18.109], [-0.036, 4.106, 21.416], [1.709, 0.612, 20.29], [1.405, 1.473, 17.528], [4.092, 1.149, 18.674], [3.392, 3.08, 20.877], [0.715, 3.421, 19.74], [0.807, 4.267, 16.856], [-1.762, 4.693, 15.505], [-0.908, 1.936, 16.177], [-0.929, 4.735, 22.905], [0.727, 2.632, 22.25], [3.972, 0.311, 21.581]], "layer": [0, 0, 0, 0, 0, 0, 0, 0, 0, 0, 0, 0, 0, 0, 0, 1, 1, 1, 1, 1, 1, 1, 1, 1, 1, 1, 1, 1, 1, 1]}, "run_times": ["r²SCAN+rVV10 single points, 2 runs (15 atoms): 34 to 44 s each on 16 vCPUs (Intel Xeon).", "r²SCAN+rVV10 relaxation of the lattice in the DFT code, 3 runs (30 atoms): 537 to 4,220 s each on 16 vCPUs (AMD EPYC, Intel Xeon).", "r²SCAN+rVV10 relaxation, 3 runs (15 to 30 atoms): 109 to 331 s each on 16 vCPUs (AMD EPYC, Intel Xeon).", "r²SCAN+rVV10 single points, 186 runs (30 atoms): 63 to 823 s each on 16 vCPUs (AMD EPYC, Intel Xeon).", "r²SCAN+rVV10 band edges, 4 runs (15 to 30 atoms): 24 to 132 s each on 16 vCPUs (AMD EPYC).", "HSE06 band edges, 2 runs (15 to 30 atoms): 794 to 4,813 s each on 16 vCPUs (AMD EPYC)."]}